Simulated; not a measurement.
{"formula": "CaGaO(BO3)", "space_group": "Ccc2", "property": "point defect", "of": {"defect": "O vacancy", "site": ["O", "8d", 0.1528, 0.3701, 0.7333]}, "method": {"name": "r²SCAN supercell at one k-point, searched from several starting structures in PBEsol, corrected for its size, and set against HSE06's band edges", "program": "VASP 6.6.1, with our DFT code for the band edges and the permittivity, and pydefect 0.10.1 for the correction", "known_error": "Seven anion vacancies' levels were 0.6 eV from measured ones on average; formation energies were 0.5 eV off for Schottky and Frenkel pairs, nearly all in halides, and a like calculation of neutral oxygen vacancies was 0.8 eV off."}, "notes": ["The remaining notes are on the crystal's structure and ground state.", "The gap in r²SCAN is typically 20 to 30% too narrow, by our tests."], "caution": "Some of these results are doubtful; see the notes after them.", "values": {"host_band_gap_eV": 5.86, "stable_charges": [2, 0], "further_charges_may_be_stable": true, "transition_levels": [{"charges": "+2/0", "above_valence_band_eV": 3.25, "below_conduction_band_eV": 2.61}], "formation_energy_with_fermi_level_at_valence_band_top_eV": {"+2": -4.72, "+1": -0.62, "0": 1.77}, "formation_energy_with_fermi_level_in_mid_gap_eV": 1.13, "growth_for_these_energies": {"favours_the_defect": "most", "chemical_potentials_from_elements_at_0_K_eV": {"O": -3.36}, "in_equilibrium_with": ["the phases into which the crystal would decompose, in its place", "solid Ga₂O₃ from the Materials Project", "solid GaO from our own calculations"]}, "opposite_growth": {"chemical_potentials_from_elements_at_0_K_eV": {"O": -1.1}, "in_equilibrium_with": ["the phases into which the crystal would decompose, in its place", "O₂ gas at 1000 K and 1 bar"], "adds_to_formation_energy_eV": 2.26}}, "structure": {"cell": {"a": 8.302, "b": 15.485, "c": 5.846}, "sites": [["Ca", "8d", 0.1421, 0.0909, 0], ["Ga", "8d", 0.0178, 0.2941, 0.2731], ["B", "8d", 0.24, 0.3917, 0.5401], ["O", "8d", 0.0368, 0.2288, 0.0182], ["O", "8d", 0.129, 0.0569, 0.5735], ["O", "8d", 0.1528, 0.3701, 0.7333], ["O", "8d", 0.1971, 0.3641, 0.3229]], "relaxed_in": "r²SCAN", "starting_structure": "a measured one from the Crystallography Open Database"}, "ground_state": {"method": "r²SCAN", "program": "our DFT code", "energy_above_hull_meV_per_atom": 10, "magnetic_order": "none"}, "notes_on_the_results": {"notes": ["Charges from +2 to 0 were calculated, in a supercell of 84 atoms whose images lie 10.2 Å apart. There, at one mean-value k-point, away from Γ, VASP relaxed eight defect structures with PBEsol, and then, with r²SCAN, the best at each charge that the defect held. A relaxation stops, often at its first step in the second functional, once it is predicted to gain under 4 meV more in the first or 8 meV in the second, and that gain is counted. One that runs out of steps may have up to 50 meV left. The size correction (after Kumagai and Oba) uses a static permittivity of 5.7 to 8.0 by axis. Of three sites it is on the one that is lowest at a charge of +2, by 0.29 and 2.21 eV in PBEsol. Its other charges were started only there, and on another site its levels may differ. Of the four sites that O has, only three were calculated.", "Aligned by the mean electrostatic potential, HSE06's valence-band top lies 0.81 eV below r²SCAN's, and its conduction-band bottom 0.38 eV above r²SCAN's, whose gap is 4.66 eV with the supercell's settings. Unless it is said below, a deep level stays put while those edges move, so its depth changes by that edge's shift.", "The level (+2/0) takes more than one electron at once (negative U), and there the charge +1 lies 0.86 eV higher.", "At a charge of +2, one B atom nearby moves 1.1 Å away from the site, and then has 3 O at 1.34 to 1.50 Å. At a charge of 0, its nearest B (at first 1.38 Å away) moves about 0.15 Å inwards.", "These energies put the crystal 10 meV per atom above its competing phases of other formulas, which is within the functional's error, so it is taken as level with them, which narrows the chemical potentials' range or fixes them.", "No run was made at a negative charge, since the search stops where PBEsol shows no level of the defect's own for more electrons, so such a state isn't ruled out.", "O₂ is taken as no richer than at 1000 K and 1 bar, and all else is at 0 K. With the Fermi level less than 2.36 eV above the valence-band top its energy is below zero, so it would form until it had pushed the Fermi level back.", "Only the nearest neighbours are listed, so longer bonds may be left out. HSE06 often makes so wide a gap too narrow, by a few tenths of an eV or, in the widest, by over 2 eV, so levels may lie further from one edge or both than is given, and one just inside the true gap may be missed. The edges' error also passes into the formation energies of charged states, and of those with a shallow or localised carrier."]}, "run_times": {"this_property": ["Our DFT code, r²SCAN single point (28 atoms, 24 k-points): 9 s on 4 vCPUs (Intel Xeon 6975P-C).", "Our DFT code, HSE06 single point with band energies (28 atoms, 24 k-points, bands at 1 k-point): 1.7 min on 16 vCPUs (AMD EPYC).", "Our DFT code, r²SCAN single point with band energies (28 atoms, 48 k-points, bands at 4 k-points): 30 s on 4 vCPUs (AMD EPYC).", "Our DFT code, r²SCAN DFPT Γ-point phonons, permittivity and Born charges with their ground state (28 atoms, 24 k-points, further k-points of its own for the field's response): 82 s on 16 vCPUs (AMD EPYC).", "pydefect, finite-size charge corrections, 8 runs: 2 to 3 s each on 4 vCPUs, summing to 20 s.", "Its runs, timed or not, include those on the perfect crystal, and any on an element, but not those behind its hull of competing phases."]}}